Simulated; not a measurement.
{"material": "Sc(0001) on LiNbO₃(11−20) (lithium niobate structure)", "family": "metal films on ceramics with which they would react", "design": {"metal": "Sc(0001)", "substrate": "LiNbO3(11-20)"}, "interface": "Sc(0001) on LiNbO₃(11−20) (lithium niobate structure)", "metal_structure": "hcp", "model": "A clean film on a clean face, at 0 K. It is strained to a common cell with at least six of its atoms to a layer, and never to a smaller one or a multiple of that, even where the two lattices match, so it usually meets the face at many different sites. The work of adhesion is the work to part them, or twice the metal's surface energy if that is less. The contact angle follows from it by the Young–Dupré equation.", "method": "r²SCAN+rVV10 with PAW at 450 eV, in the DFT code. The learned potential PET-MAD searched for the face's reconstruction and the film's placing, and DFT relaxed the lowest that it found, with the ceramic's lower half held and the film's outer layers rigid. There is no dipole correction. Each material's crystal and surface energy, and an insulator's band edges, were calculated once beforehand, and aren't among this design's timed runs.", "check_against_measurements": {"summary": "This method failed its check. On 45 pairs that would react, changes in the work of adhesion were 1.3 J/m² from those of liquid drops, mostly read at second hand, where 0.45 was allowed and predicting none gives 0.94. Under half of the large changes had the right sign. The drops' works were divided by 0.78, for temperature. A real drop lies on the products of its reaction, while this film lies on the unreacted crystal. The angle was not scored, and the height and any barrier are unchecked.", "properties": {}}, "warnings": ["A barrier below about 1 eV may be no barrier at all, since r²SCAN's Fermi level stops near its own conduction edge, which lies up to 0.8 eV below HSE06's.", "There is no Hubbard U, and no spin unless the metal is a magnet, so electrons that pass to the oxide's cations are poorly described."], "work_of_adhesion_J_per_m2": 3.0, "work_to_part_J_per_m2": 3.08, "work_to_part_before_sides_relax_J_per_m2": 8.23, "work_to_part_by_PET_MAD_J_per_m2": 2.6, "contact_angle_degrees": 0, "metal_surface_energy_J_per_m2": 1.5, "ceramic_surface_energy_mean_of_both_faces_J_per_m2": 1.41, "first_layer_above_highest_ceramic_atom_angstrom": 0.75, "first_layer_to_nearest_ceramic_atom": {"Sc–O": {"least_angstrom": 1.95, "mean_angstrom": 2.05}, "Sc–Li": {"least_angstrom": 2.73, "mean_angstrom": 3.22}, "Sc–Nb": {"least_angstrom": 2.85, "mean_angstrom": 3.09}}, "in_the_top_angstrom_of_a_cell_of_the_bare_face": "3 O, 2 Li and 2 Nb", "area_angstrom2": 122.6, "film_principal_strains": [0.0402, -0.0492], "angle_as_laid_between_film_shortest_in_plane_bond_and_face_shortest_repeat_degrees": 31.7, "k_mesh": [5, 1, 1], "electron_barrier_with_HSE06_edges_eV": 0.61, "ceramic_HSE06_gap_on_its_mesh_eV": 5.07, "barrier_range_over_the_middle_atoms_eV": 1.21, "barrier_definition": "The bulk's HSE06 conduction edge, lined up on the electrostatic potential at the slab's middle atoms, less the slab's r²SCAN+rVV10 Fermi level. The range is the span of those atoms' line-ups. That span is between single sites of a thin, relaxed slab, and isn't the mean's error. In 173 test designs the innermost atoms alone moved the mean by at most about 0.25 eV.", "bulk_HSE06_and_r2SCAN_edges_seconds_on_16_CPUs": 8, "crystals": ["LiNbO₃ is indexed in R3c, with a = 5.114 Å, c = 13.845 Å, as DFT relaxed it. It started from the Crystallography Open Database's entry 2101175, which PET-MAD relaxed first."], "structure_relaxed_by_PET_MAD": {"cell_angstrom": [[0.515, 5.455, 0.0], [-22.485, 0.0, 0.0], [0.0, 0.0, 30.013]], "elements": ["O", "O", "O", "O", "O", "O", "O", "O", "O", "Li", "Li", "Li", "Li", "Li", "Li", "Nb", "Nb", "Nb", "Nb", "Nb", "Nb", "O", "O", "O", "O", "O", "O", "O", "O", "O", "O", "O", "O", "O", "O", "O", "O", "O", "O", "Li", "Li", "Li", "Li", "Li", "Li", "Nb", "Nb", "Nb", "Nb", "Nb", "Nb", "O", "O", "O", "O", "O", "O", "O", "O", "O", "O", "O", "O", "O", "O", "O", "O", "O", "O", "Li", "Li", "Li", "Li", "Li", "Li", "Nb", "Nb", "Nb", "Nb", "Nb", "Nb", "O", "O", "O", "O", "O", "O", "O", "O", "O", "O", "O", "O", "O", "O", "O", "O", "O", "O", "Li", "Li", "Li", "Li", "Li", "Li", "Nb", "Nb", "Nb", "Nb", "Nb", "Nb", "O", "O", "O", "O", "O", "O", "O", "O", "O", "Sc", "Sc", "Sc", "Sc", "Sc", "Sc", "Sc", "Sc", "Sc", "Sc", "Sc", "Sc", "Sc", "Sc", "Sc", "Sc", "Sc", "Sc", "Sc", "Sc", "Sc", "Sc", "Sc", "Sc", "Sc", "Sc", "Sc", "Sc", "Sc", "Sc", "Sc", "Sc", "Sc", "Sc", "Sc", "Sc", "Sc", "Sc", "Sc", "Sc", "Sc", "Sc", "Sc", "Sc", "Sc", "Sc", "Sc", "Sc", "Sc", "Sc", "Sc", "Sc"], "positions_angstrom": [[-4.633, 1.416, 5.5], [-12.128, 1.416, 5.5], [-19.623, 1.416, 5.5], [-1.121, 5.094, 5.59], [-8.616, 5.094, 5.59], [-16.111, 5.094, 5.59], [-6.816, 3.083, 5.725], [-14.311, 3.083, 5.725], [-21.806, 3.083, 5.725], [-7.357, 0.466, 6.167], [-14.852, 0.466, 6.167], [-22.347, 0.466, 6.167], [-3.502, 0.106, 6.216], [-10.997, 0.106, 6.216], [-18.492, 0.106, 6.216], [-1.088, 3.549, 6.498], [-8.583, 3.549, 6.498], [-16.078, 3.549, 6.498], [-5.017, 2.871, 6.416], [-12.512, 2.871, 6.416], [-20.007, 2.871, 6.416], [-3.074, 3.46, 6.51], [-10.569, 3.46, 6.51], [-18.064, 3.46, 6.51], [-5.31, 4.953, 7.259], [-12.805, 4.953, 7.259], [-20.3, 4.953, 7.259], [-0.881, 1.581, 7.388], [-8.376, 1.581, 7.388], [-15.871, 1.581, 7.388], [-0.586, 4.25, 8.132], [-8.082, 4.25, 8.132], [-15.576, 4.25, 8.132], [-5.418, 2.232, 8.112], [-12.914, 2.232, 8.112], [-20.408, 2.232, 8.112], [-3.365, 0.577, 8.302], [-10.86, 0.577, 8.302], [-18.355, 0.577, 8.302], [-3.597, 2.664, 9.195], [-11.092, 2.664, 9.195], [-18.587, 2.664, 9.195], [-7.146, 2.773, 9.07], [-14.641, 2.773, 9.07], [-22.136, 2.773, 9.07], [-5.379, 0.254, 8.887], [-12.874, 0.254, 8.887], [-20.369, 0.254, 8.887], [-1.577, 0.672, 8.903], [-9.072, 0.672, 8.903], [-16.567, 0.672, 8.903], [-7.087, 0.601, 9.646], [-14.582, 0.601, 9.646], [-22.077, 0.601, 9.646], [-1.732, 2.273, 9.888], [-9.227, 2.273, 9.888], [-16.722, 2.273, 9.888], [-4.318, 4.294, 9.973], [-11.813, 4.294, 9.973], [-19.308, 4.294, 9.973], [-4.572, 1.558, 10.601], [-12.13, 1.621, 10.69], [-19.574, 1.525, 10.556], [-1.426, 5.035, 10.618], [-8.918, 5.049, 10.64], [-16.48, 5.015, 10.68], [-6.782, 3.375, 10.903], [-14.306, 3.453, 11.187], [-21.826, 3.287, 10.909], [-7.483, 0.182, 11.485], [-14.881, 0.198, 11.582], [-22.651, 0.179, 11.494], [-3.189, 5.392, 11.256], [-10.661, 5.436, 11.276], [-18.313, 5.382, 11.289], [-1.294, 3.305, 11.566], [-8.686, 3.311, 11.53], [-16.311, 3.329, 11.549], [-5.012, 3.076, 11.578], [-12.436, 3.189, 11.656], [-20.069, 3.056, 11.525], [-3.125, 3.491, 12.159], [-10.536, 3.384, 12.191], [-18.111, 3.247, 12.155], [-5.311, 4.92, 12.684], [-12.473, 5.09, 12.714], [-20.242, 4.741, 12.712], [-0.916, 1.76, 12.704], [-8.276, 1.742, 12.631], [-15.807, 1.644, 12.737], [-0.678, 4.395, 13.084], [-8.185, 4.369, 13.186], [-15.959, 4.361, 13.341], [-5.354, 2.224, 13.248], [-12.964, 2.46, 13.494], [-20.418, 2.092, 13.232], [-3.272, 1.101, 14.317], [-10.437, 1.112, 14.208], [-18.351, 1.374, 14.953], [-3.343, 2.932, 13.941], [-9.827, 3.212, 13.962], [-18.795, 2.984, 13.906], [-6.94, 3.062, 13.956], [-14.824, 2.877, 13.877], [-22.083, 2.982, 13.826], [-5.128, 0.411, 14.171], [-12.328, 0.778, 14.079], [-20.536, 0.402, 14.271], [-0.99, 0.449, 14.304], [-8.304, 0.514, 14.266], [-16.694, 0.589, 14.174], [-6.946, -0.63, 15.348], [-13.587, 0.084, 15.493], [-22.195, -0.873, 15.297], [-1.285, 2.005, 15.714], [-8.174, 2.34, 15.413], [-15.541, 1.863, 15.452], [-3.419, 4.32, 15.379], [-10.318, 3.753, 15.729], [-18.77, 4.192, 15.398], [-3.123, 0.996, 16.404], [-1.572, 3.784, 16.465], [-6.874, 1.255, 16.638], [-4.937, 4.007, 16.645], [-10.143, 1.73, 16.311], [-8.353, 4.112, 16.504], [-13.73, 2.095, 16.652], [-11.676, 4.671, 16.802], [-17.11, 2.923, 16.316], [-14.874, 5.358, 16.641], [-20.394, 3.52, 16.505], [-18.803, 0.331, 16.774], [-22.304, 0.86, 16.764], [-4.956, 1.958, 19.163], [-2.993, 4.509, 19.311], [-8.388, 2.405, 19.325], [-6.456, 4.876, 19.382], [-11.82, 2.776, 19.296], [-10.322, -0.086, 19.31], [-15.224, 3.272, 19.217], [-13.789, 0.301, 19.405], [-18.593, 3.689, 19.301], [-17.118, 0.797, 19.32], [-22.069, 4.125, 19.266], [-20.544, 1.197, 19.288], [-1.566, 1.592, 19.374], [-3.338, 0.966, 21.92], [-1.37, 3.483, 21.92], [-6.757, 1.385, 21.92], [-4.79, 3.903, 21.92], [-10.177, 1.805, 21.92], [-8.209, 4.322, 21.92], [-13.596, 2.224, 21.92], [-11.629, 4.742, 21.92], [-17.016, 2.644, 21.92], [-15.048, 5.162, 21.92], [-20.436, 3.064, 21.92], [-18.983, 0.127, 21.92], [-22.403, 0.546, 21.92], [-4.961, 2.085, 24.513], [-2.994, 4.602, 24.513], [-8.381, 2.504, 24.513], [-6.414, 5.022, 24.513], [-11.801, 2.924, 24.513], [-10.348, -0.013, 24.513], [-15.22, 3.343, 24.513], [-13.768, 0.406, 24.513], [-18.64, 3.763, 24.513], [-17.188, 0.826, 24.513], [-22.06, 4.183, 24.513], [-20.607, 1.246, 24.513], [-1.542, 1.665, 24.513]]}, "structure_relaxed_by_DFT": {"cell_angstrom": [[0.515, 5.455, 0.0], [-22.485, 0.0, 0.0], [0.0, 0.0, 30.013]], "elements": ["O", "O", "O", "O", "O", "O", "O", "O", "O", "Li", "Li", "Li", "Li", "Li", "Li", "Nb", "Nb", "Nb", "Nb", "Nb", "Nb", "O", "O", "O", "O", "O", "O", "O", "O", "O", "O", "O", "O", "O", "O", "O", "O", "O", "O", "Li", "Li", "Li", "Li", "Li", "Li", "Nb", "Nb", "Nb", "Nb", "Nb", "Nb", "O", "O", "O", "O", "O", "O", "O", "O", "O", "O", "O", "O", "O", "O", "O", "O", "O", "O", "Li", "Li", "Li", "Li", "Li", "Li", "Nb", "Nb", "Nb", "Nb", "Nb", "Nb", "O", "O", "O", "O", "O", "O", "O", "O", "O", "O", "O", "O", "O", "O", "O", "O", "O", "O", "Li", "Li", "Li", "Li", "Li", "Li", "Nb", "Nb", "Nb", "Nb", "Nb", "Nb", "O", "O", "O", "O", "O", "O", "O", "O", "O", "Sc", "Sc", "Sc", "Sc", "Sc", "Sc", "Sc", "Sc", "Sc", "Sc", "Sc", "Sc", "Sc", "Sc", "Sc", "Sc", "Sc", "Sc", "Sc", "Sc", "Sc", "Sc", "Sc", "Sc", "Sc", "Sc", "Sc", "Sc", "Sc", "Sc", "Sc", "Sc", "Sc", "Sc", "Sc", "Sc", "Sc", "Sc", "Sc", "Sc", "Sc", "Sc", "Sc", "Sc", "Sc", "Sc", "Sc", "Sc", "Sc", "Sc", "Sc", "Sc"], "positions_angstrom": [[-4.633, 1.416, 5.5], [-12.128, 1.416, 5.5], [-19.623, 1.416, 5.5], [-1.121, 5.094, 5.59], [-8.616, 5.094, 5.59], [-16.111, 5.094, 5.59], [-6.816, 3.083, 5.725], [-14.311, 3.083, 5.725], [-21.806, 3.083, 5.725], [-7.357, 0.466, 6.167], [-14.852, 0.466, 6.167], [-22.347, 0.466, 6.167], [-3.502, 0.106, 6.216], [-10.997, 0.106, 6.216], [-18.492, 0.106, 6.216], [-1.088, 3.549, 6.498], [-8.583, 3.549, 6.498], [-16.078, 3.549, 6.498], [-5.017, 2.871, 6.416], [-12.512, 2.871, 6.416], [-20.007, 2.871, 6.416], [-3.074, 3.46, 6.51], [-10.569, 3.46, 6.51], [-18.064, 3.46, 6.51], [-5.31, 4.953, 7.259], [-12.805, 4.953, 7.259], [-20.3, 4.953, 7.259], [-0.881, 1.581, 7.388], [-8.376, 1.581, 7.388], [-15.871, 1.581, 7.388], [-0.586, 4.25, 8.132], [-8.082, 4.25, 8.132], [-15.576, 4.25, 8.132], [-5.418, 2.232, 8.112], [-12.914, 2.232, 8.112], [-20.408, 2.232, 8.112], [-3.365, 0.577, 8.302], [-10.86, 0.577, 8.302], [-18.355, 0.577, 8.302], [-3.597, 2.664, 9.195], [-11.092, 2.664, 9.195], [-18.587, 2.664, 9.195], [-7.146, 2.773, 9.07], [-14.641, 2.773, 9.07], [-22.136, 2.773, 9.07], [-5.379, 0.254, 8.887], [-12.874, 0.254, 8.887], [-20.369, 0.254, 8.887], [-1.577, 0.672, 8.903], [-9.072, 0.672, 8.903], [-16.567, 0.672, 8.903], [-7.087, 0.601, 9.646], [-14.582, 0.601, 9.646], [-22.077, 0.601, 9.646], [-1.732, 2.273, 9.888], [-9.227, 2.273, 9.888], [-16.722, 2.273, 9.888], [-4.318, 4.294, 9.973], [-11.813, 4.294, 9.973], [-19.308, 4.294, 9.973], [-4.571, 1.57, 10.591], [-12.176, 1.575, 10.618], [-19.626, 1.557, 10.551], [-1.425, 5.049, 10.596], [-8.892, 5.037, 10.633], [-16.553, 4.986, 10.642], [-6.762, 3.406, 10.915], [-14.321, 3.292, 11.063], [-21.853, 3.279, 10.994], [-7.448, 0.073, 11.356], [-14.157, 0.786, 11.58], [-22.536, 0.06, 11.438], [-3.161, 5.434, 11.236], [-10.663, 5.48, 11.244], [-18.399, 5.422, 11.359], [-1.318, 3.317, 11.562], [-8.692, 3.288, 11.54], [-16.276, 3.356, 11.533], [-5.019, 3.03, 11.651], [-12.466, 3.228, 11.672], [-20.045, 3.04, 11.646], [-3.244, 3.694, 12.227], [-10.516, 3.333, 12.149], [-18.058, 3.084, 12.207], [-5.745, 4.97, 12.9], [-12.565, 4.967, 12.701], [-20.045, 4.865, 12.525], [-1.204, 1.72, 12.645], [-8.261, 1.61, 12.498], [-15.59, 1.56, 12.644], [-0.753, 4.297, 13.122], [-8.232, 4.186, 13.291], [-15.839, 4.184, 13.32], [-5.372, 2.081, 13.204], [-12.807, 2.205, 13.308], [-20.445, 2.208, 13.381], [-3.297, 1.139, 14.388], [-10.255, 1.049, 14.31], [-17.828, 1.173, 14.889], [-2.929, 2.93, 13.965], [-9.83, 3.023, 13.933], [-18.584, 2.737, 14.031], [-6.712, 3.122, 14.031], [-14.598, 2.791, 13.831], [-22.138, 3.037, 13.966], [-5.003, 0.234, 14.262], [-12.126, 0.615, 14.15], [-20.956, 0.401, 14.175], [-1.0, 0.476, 14.212], [-7.956, 0.388, 13.995], [-16.293, 0.474, 14.053], [-6.737, -0.874, 15.452], [-13.292, -0.271, 15.589], [-22.34, -1.019, 15.43], [-1.242, 1.986, 15.7], [-7.897, 2.127, 15.336], [-15.194, 1.629, 15.368], [-3.259, 4.274, 15.406], [-10.02, 3.659, 15.687], [-18.438, 3.681, 15.771], [-3.09, 1.015, 16.411], [-1.286, 3.806, 16.418], [-6.66, 1.074, 16.563], [-4.702, 3.88, 16.731], [-9.9, 1.595, 16.259], [-8.081, 3.97, 16.36], [-13.396, 1.859, 16.493], [-11.354, 4.454, 16.866], [-16.739, 2.626, 16.397], [-14.544, 5.08, 16.663], [-20.336, 3.369, 16.44], [-18.808, 0.154, 16.384], [-22.316, 0.811, 16.792], [-4.743, 1.708, 19.185], [-2.747, 4.295, 19.318], [-8.144, 2.171, 19.283], [-6.222, 4.647, 19.393], [-11.551, 2.456, 19.225], [-10.018, -0.373, 19.324], [-14.954, 2.97, 19.134], [-13.533, 0.011, 19.431], [-18.393, 3.478, 19.218], [-16.958, 0.52, 19.181], [-21.828, 3.896, 19.273], [-20.33, 0.985, 19.201], [-1.36, 1.404, 19.356], [-3.117, 0.775, 21.885], [-1.15, 3.292, 21.885], [-6.537, 1.195, 21.885], [-4.569, 3.712, 21.885], [-9.956, 1.614, 21.885], [-7.989, 4.132, 21.885], [-13.376, 2.034, 21.885], [-11.408, 4.551, 21.885], [-16.796, 2.453, 21.885], [-14.828, 4.971, 21.885], [-20.215, 2.873, 21.885], [-18.763, -0.064, 21.885], [-22.182, 0.355, 21.885], [-4.741, 1.894, 24.478], [-2.774, 4.411, 24.478], [-8.161, 2.313, 24.478], [-6.193, 4.831, 24.478], [-11.58, 2.733, 24.478], [-10.128, -0.204, 24.478], [-15.0, 3.153, 24.478], [-13.548, 0.216, 24.478], [-18.42, 3.572, 24.478], [-16.967, 0.635, 24.478], [-21.839, 3.992, 24.478], [-20.387, 1.055, 24.478], [-1.321, 1.474, 24.478]]}, "work_of_adhesion_is_capped": "The calculated work to part is larger than the metal's own work of cohesion, so the work of adhesion is the latter. The work to part is the interface's, and a margin of under about 0.1 J/m² doesn't settle which would break first.", "notes_on_the_results": {"warnings": ["The ceramic's highest atom, from which the height is taken, is one O that stands 0.71 Å higher than the top of the bare face. It needn't have risen alone.", "The ceramic itself would cleave for less than the work of adhesion, at 2.82 J/m².", "By PET-MAD's energies of known phases, these two would react, by 0.83 eV an atom. This is their contact before any new phase has grown."]}, "run_times": ["search of a film's placings with PET-MAD (172 atoms): 427 s on 16 vCPUs (AMD EPYC).", "r²SCAN+rVV10 relaxation of a slab, 6 runs (52 to 172 atoms): 64 to 2,041 s each on 16 vCPUs (AMD EPYC, Intel Xeon).", "r²SCAN+rVV10 levels of a slab (172 atoms): 77 s on 16 vCPUs (AMD EPYC)."]}